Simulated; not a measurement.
{"formula": "V2WMo5", "space_group": "I4/mmm", "property": "relaxed structure and formation energy", "method": {"name": "r²SCAN", "program": "dft", "known_error": "On alloys and other crystals with few anions or none in our tests, it missed measured formation enthalpies by 0.05 eV per atom and volumes by 1.5% on average. Its competing phases and elements may have used any of our builds. Put on one zero, their energies agreed within 0.13 meV per atom in nine of ten, but about one magnetic run in fifty ended in another state."}, "notes": ["A learned potential took the relaxation's first steps, and DFT finished it. No distortion of lower symmetry was looked for, except any that an order of spins or orbitals brings, so the crystal may be unstable against one.", "The values with spin–orbit coupling rest on a further run, with no atom moved. All the others leave it out.", "The hull is built from a list of measured and predicted phases of these elements, in the same method. Most of those were relaxed by a learned potential and then loosely by DFT, which in a few left the potential's cell as it was.", "In our tests the cohesive energies of 22 transition metals missed by 0.4 eV per atom on average, and a compound carries its elements' errors in proportion.", "The states at the Fermi level are averaged over about 0.1 eV.", "A label such as Mo1 counts that element's sites, in the structure's order.", "The formation energy is relative to bcc V, bcc W and bcc Mo.", "Our list of phases has no other structure of this formula, so none was compared."], "values": {"formation_energy_eV_per_atom": -0.105, "energy_above_hull_meV_per_atom": 5, "cohesive_energy_eV_per_atom": 5.79, "band_gap_eV": 0.0, "states_at_fermi_level_per_eV_per_atom": 0.43, "unenhanced_sommerfeld_coefficient_mJ_per_K2_per_mol_of_atoms": 1.02, "density_g_per_cm3": 10.56, "volume_Å3_per_atom": 15.05, "magnetic_order": "none", "formation_energy_with_spin_orbit_eV_per_atom": -0.101, "band_gap_with_spin_orbit_eV": 0.0, "states_at_fermi_level_with_spin_orbit_per_eV_per_atom": 0.43, "dimensions_of_bonding": 3, "is_polar": false, "nearest_neighbours_Å": {"Mo–Mo": 2.69, "V–Mo": 2.69, "W–Mo": 2.69}, "neighbours": {"V": "10 Mo (8 at 2.69 and 2 at 3.11 Å), 2 W at 3.11 Å and 2 V at 3.11 Å", "W": "10 Mo (8 at 2.69 and 2 at 3.11 Å) and 4 V at 3.11 Å", "Mo1": "8 Mo at 2.69 Å, 4 V at 3.11 Å and 2 W at 3.11 Å", "Mo2": "2 W at 2.69 Å, 4 V at 2.69 Å and 8 Mo (2 at 2.69 and 6 at 3.11 Å)"}, "lowest_mixture_of_other_formulas": [{"formula": "V3WMo8", "space_group": "Immm", "share_of_atoms": 0.75, "formation_energy_eV_per_atom": -0.109, "structure_is_by_analogy": true}, {"formula": "VWMo2", "space_group": "Fm-3m", "share_of_atoms": 0.25, "formation_energy_eV_per_atom": -0.111, "structure_is_from": "OQMD"}], "energy_above_that_mixture_meV_per_atom": 5}, "structure": {"cell": {"a": 6.218, "c": 6.229}, "sites": [["V", "4c", 0, 0.5, 0], ["W", "2a", 0, 0, 0], ["Mo", "2b", 0, 0, 0.5], ["Mo", "8f", 0.25, 0.25, 0.25]], "relaxed_in": "r²SCAN", "before_relaxation": {"source": "a calculated one from the Alexandria database", "space_group": "I4/mmm", "cell": {"a": 6.242, "c": 6.28}, "sites": [["V", "4c", 0, 0.5, 0], ["W", "2a", 0, 0, 0], ["Mo", "2b", 0, 0, 0.5], ["Mo", "8f", 0.25, 0.25, 0.25]]}}, "notes_on_the_results": {"notes": ["The relaxed crystal is itself among the listed phases, one from Alexandria.", "No lower state came from starting with parallel or opposed spins."]}, "run_times": {"relaxation_and_ground_state": ["The learned potential PET-OMat, first guess at the structure, which DFT may not use (8 atoms): 12 s on 4 vCPUs (AMD EPYC).", "r²SCAN single point, 9 runs: from 8 s (8 atoms, 256 k-points, light settings) to 24 s (16 atoms, 128 k-points, spin-polarised, light settings) on 4 vCPUs (AMD EPYC), summing to 2.2 min.", "r²SCAN single point, 2 runs (16 atoms, 128 k-points, spin-polarised, light settings): 12 to 14 s each on 16 vCPUs (AMD EPYC).", "r²SCAN relaxation (8 atoms, 7×7×7 k-mesh, 5 steps): 14 s on 4 vCPUs (AMD EPYC).", "r²SCAN single point with band energies (8 atoms, 8×8×8 k-mesh, bands at 163 k-points): 20 s on 4 vCPUs (AMD EPYC).", "r²SCAN single point with density of states (8 atoms, 6×6×6 k-mesh, 12×12×12 k-mesh for the density of states): 18 s on 4 vCPUs (AMD EPYC).", "r²SCAN+SOC single point with density of states (8 atoms, 6×6×6 k-mesh, 12×12×12 k-mesh for the density of states): 19 s on 16 vCPUs (AMD EPYC).", "Together these used 25 vCPU-minutes."]}}